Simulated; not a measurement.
{"formula": "Rb2TeBr2Cl4", "space_group": "I4/m", "property": "band gap", "method": {"name": "HSE06, without phonons or spin–orbit coupling, but for the values that name the coupling", "program": "dft", "known_error": "In our tests on 150 semiconductors to which it gave 1 to 4 eV, HSE06 missed the measured gap by 0.3 eV on average, and was up to about 1 eV too narrow in ionic ones."}, "notes": ["The change that spin–orbit coupling makes to the gap is from HSE06 made self-consistent with it.", "In our tests on 16 gaps under 4 eV, HSE06 with the coupling was 0.2 eV narrower than measured on average, and it can be 1 eV narrower in an ionic crystal.", "Coordinates of k are in the reciprocal axes of the conventional cell."], "values": {"band_gap_eV": 2.86, "gap_type": "indirect", "valence_top_at": "zone-boundary point k = (0, 0, 1)", "conduction_bottom_at": "zone-boundary point k = (0.5, 0, 0.5)", "least_direct_gap_eV": 3.25, "least_direct_gap_at": "zone-boundary point k = (0.5, 0, 0.5)", "band_gap_with_spin_orbit_eV": 2.75, "least_direct_gap_with_spin_orbit_eV": 3.14}, "structure": {"cell": {"a": 7.242, "c": 10.604}, "sites": [["Rb", "4d", 0, 0.5, 0.25], ["Te", "2a", 0, 0, 0], ["Br", "4e", 0, 0, 0.2557], ["Cl", "8h", 0.2106, 0.2818, 0]], "relaxed_in": "r²SCAN+rVV10", "starting_structure": "a calculated one, made by putting other elements into a structure from the Materials Project or the Crystallography Open Database and relaxing it with the learned potential PET-OMat"}, "ground_state": {"method": "r²SCAN+rVV10", "program": "dft", "energy_above_hull_meV_per_atom": 3, "band_gap_eV": 2.39, "band_gap_with_spin_orbit_eV": 2.29, "magnetic_order": "none"}, "run_times": {"this_property": ["HSE06 single point (9 atoms, 4×4×4 k-mesh): 25 s on 16 vCPUs (Intel Xeon).", "HSE06 single point with band energies (9 atoms, 16 k-points, bands at 1 k-point): 16 s on 16 vCPUs (Intel Xeon).", "HSE06+SOC single point with band energies (9 atoms, 16 k-points, bands at 1 k-point): 68 s on 16 vCPUs (Intel Xeon).", "Together these used 29 vCPU-minutes."]}}